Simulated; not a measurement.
{"property": "segregation of a dopant, solute or vacancy to a planar fault", "host": "Ru", "host_structure": "fcc", "fault": "coherent twin boundary on (1 1 1)", "guest": "Be on a site of Ru", "series": ["Guests on sites of Ru at the coherent twin boundary on (1 1 1) in fcc Ru"], "definition": "A segregation energy is that of the cell with the guest at a site, less that with it at the reference, 8.7 Å from the fault's middle. A negative one means that the fault binds the guest.", "method": "r²SCAN, with plane waves and PAW, in a fixed periodic cell of 192 sites, in which the faults lie 17 Å apart and the guest 9.3 Å from its images. The learned potential PET-MAD, which knows no charge, relaxed 15 starts, with the guest or its neighbours pushed off each site. r²SCAN relaxed every atom, from each ideal site, keeping each start's symmetry. The plane waves faded out smoothly about a cutoff of 450 eV, with Gaussian smearing of 0.2 eV, and energies are taken to zero width. It was relaxed on 4×4×1 k-points, and its energy is on 7×7×2. The DFT code's search for lower electronic states ran on each final structure, on the coarser mesh, and included magnetic ones. PBEsol and RPBE repeated the main sites as single points on r²SCAN's structures, at 360 and 360 eV. The structures were scaled by 0.996 for PBEsol and 1.012 for RPBE, which brings the pure host to that functional's own volume. There is no spin–orbit coupling, and no vibration or temperature. Neighbours are listed out to 3.27 Å, or to 1.22 times the nearest one's distance if that is more.", "known_errors": "No segregation energy has been checked directly. The changes that they imply in an intrinsic fault's energy missed their check against four measured alloys of Cu and Ag, with 5 to 10% of solute: all fell, as measured, but the median error was 75% (8 mJ/m²), and the three of Cu fell too far. Wider or longer cells, or denser k-meshes, moved the energies of ten substitutional solutes in nonmagnetic elemental metals by 0.005 eV (5%) on average, and at most by 0.02. Larger cells weren't tried in compounds. A search with three times the starts and no symmetry changed one of 13 cases drawn at random, none of them an interstitial, by over 0.01 eV. That was Ni in TiN, by 0.06, which can leave its site in several directions. A metal's expansion is an estimate, corrected by the finer mesh's stress and a guessed stiffness, and can differ by 0.05 Å from its relaxed structure's.", "doubts": ["Some of these results are doubtful; see the notes after them."], "segregation_energy_on_the_site_nearest_the_fault's_middle_eV": {"r2SCAN": -0.061, "PBEsol": -0.061, "RPBE": -0.05}, "agreement": "The methods agree on the sign. They span 0.011, or 19% of their mean size.", "lowest_site_near_the_fault": {"height_ang": -4.36, "segregation_energy_eV": {"r2SCAN": -0.075, "PBEsol": -0.078, "RPBE": -0.068}}, "sites": [{"height_ang": 0.0, "segregation_energy_eV": {"r2SCAN": -0.061, "PBEsol": -0.061, "RPBE": -0.05}, "r2SCAN": {"without_the_guest": {"stacking": "hexagonal", "neighbours_ang": "6 Ru at 2.638, 6 Ru at 2.677", "bader_charge_e": 0.01}, "neighbours_ang": "6 Ru at 2.649, 6 Ru at 2.664", "move_off_the_site_ang": 0.0, "bader_charge_e": 1.4, "segregation_on_the_coarser_mesh_eV": -0.018}}, {"height_ang": -2.14, "segregation_energy_eV": {"r2SCAN": 0.07, "PBEsol": 0.067, "RPBE": 0.065}, "r2SCAN": {"without_the_guest": {"stacking": "cubic", "neighbours_ang": "3 Ru at 2.638, 6 Ru at 2.677, 3 Ru at 2.709", "bader_charge_e": 0.0}, "neighbours_ang": "6 Ru at 2.650, 6 Ru at 2.686", "move_off_the_site_ang": 0.06, "bader_charge_e": 1.37, "segregation_on_the_coarser_mesh_eV": 0.091}}, {"height_ang": -4.36, "segregation_energy_eV": {"r2SCAN": -0.075, "PBEsol": -0.078, "RPBE": -0.068}, "r2SCAN": {"without_the_guest": {"stacking": "cubic", "neighbours_ang": "3 Ru at 2.661, 6 Ru at 2.677, 3 Ru at 2.709", "bader_charge_e": -0.01}, "neighbours_ang": "3 Ru at 2.664, 6 Ru at 2.678, 3 Ru at 2.700", "move_off_the_site_ang": 0.01, "bader_charge_e": 1.32, "segregation_on_the_coarser_mesh_eV": -0.053}}, {"height_ang": -6.53, "segregation_energy_eV": {"r2SCAN": 0.057}, "r2SCAN": {"without_the_guest": {"stacking": "cubic", "neighbours_ang": "3 Ru at 2.661, 6 Ru at 2.677, 3 Ru at 2.682", "bader_charge_e": 0.01}, "neighbours_ang": "3 Ru at 2.652, 3 Ru at 2.668, 6 Ru at 2.679", "move_off_the_site_ang": 0.0, "bader_charge_e": 1.36, "segregation_on_the_coarser_mesh_eV": 0.053}}, {"height_ang": -8.72, "role": "the reference", "stands_at_eV": 0.0, "r2SCAN": {"without_the_guest": {"stacking": "cubic", "neighbours_ang": "6 Ru at 2.677, 6 Ru at 2.682", "bader_charge_e": 0.0}, "neighbours_ang": "6 Ru at 2.674, 6 Ru at 2.680", "move_off_the_site_ang": 0.0, "bader_charge_e": 1.32}}], "change_in_the_fault's_energy_for_each_percent_of_those_sites_mJ_per_m2": {"about": "It's an estimate for dilute guests spread at random, with no segregation. One part sums the energies on the 5 atomic planes of Ru nearest the fault, and is uncertain by about 7.4, from the reference alone. The other is from the fault's own stress, as each per cent changes the lattice by −0.069%, taken as alike along all axes.", "r2SCAN": 0.8, "its_parts": {"from_the_sites": -1.8, "from_the_lattice": 2.6}}, "relaxation_volume_at_the_reference_from_the_cell's_pressure_r2SCAN_ang3": -2.8, "clean_fault_r2SCAN": {"energy_mJ_per_m2": -252, "expansion_along_the_normal_ang": -0.04, "volume_for_each_site_ang3": 13.53}, "perfect_crystal_r2SCAN": {"space_group": "Fm-3m (225)", "unstrained_cell_to_which_the_indices_refer": {"a_ang": 3.786, "b_ang": 3.786, "c_ang": 3.786, "alpha": 90.0, "beta": 90.0, "gamma": 90.0}, "bulk_modulus_at_fixed_shape_and_sites_GPa": 332}, "structures_r2SCAN": {"about": "The atoms are those nearest the guest, in Å from it, with z along the fault's normal.", "cell_ang": [[8.031, -4.636, 0.0], [0.0, 9.273, 0.0], [0.0, 0.0, 34.883]], "at_a_height_of_0.0_ang": ["Be 0.000 0.000 0.000", "Ru 1.317 2.298 0.000", "Ru 2.649 -0.009 0.000", "Ru -1.332 -2.289 0.000", "Ru 1.332 -2.289 0.000", "Ru -2.649 -0.009 0.000", "Ru -1.317 2.298 0.000", "Ru -1.345 0.777 -2.164", "Ru -1.345 0.777 2.164", "Ru 0.000 -1.554 -2.164", "Ru 0.000 -1.554 2.164", "Ru 1.345 0.777 -2.164", "Ru 1.345 0.777 2.164", "Ru -2.673 -1.543 -2.131", "Ru -2.673 -1.543 2.131", "Ru 2.673 -1.543 -2.131", "Ru 2.673 -1.543 2.131", "Ru 0.000 3.086 -2.131", "Ru 0.000 3.086 2.131", "Ru 4.010 0.774 -2.128", "Ru 4.010 0.774 2.128", "Ru -2.675 3.085 -2.128", "Ru -2.675 3.085 2.128", "Ru -1.335 -3.859 -2.128", "Ru -1.335 -3.859 2.128", "Ru 1.335 -3.859 -2.128", "Ru 1.335 -3.859 2.128", "Ru 2.675 3.085 -2.128", "Ru 2.675 3.085 2.128", "Ru -4.010 0.774 -2.128"], "at_the_reference": ["Be 0.000 0.000 0.000", "Ru 1.338 0.772 -2.182", "Ru -1.338 -0.772 2.182", "Ru 1.338 -0.772 2.182", "Ru 0.000 -1.545 -2.182", "Ru 0.000 1.545 2.182", "Ru -1.338 0.772 -2.182", "Ru 1.340 2.321 0.000", "Ru 2.680 0.000 0.000", "Ru -1.340 -2.321 0.000", "Ru 1.340 -2.321 0.000", "Ru -2.680 0.000 0.000", "Ru -1.340 2.321 0.000", "Ru 2.668 1.540 2.181", "Ru -2.668 -1.540 -2.181", "Ru 0.000 -3.081 2.181", "Ru 2.668 -1.540 -2.181", "Ru -2.668 1.540 2.181", "Ru 0.000 3.081 -2.181", "Ru 1.333 0.770 4.354", "Ru -1.333 -0.770 -4.354", "Ru 0.000 -1.539 4.354", "Ru 1.333 -0.770 -4.354", "Ru -1.333 0.770 4.354", "Ru 0.000 1.539 -4.354", "Ru 4.015 2.318 0.000", "Ru 0.000 4.636 0.000", "Ru 4.015 -2.318 0.000", "Ru -4.013 -0.773 2.191", "Ru 2.675 3.089 -2.191"]}, "notes_on_the_results": {"doubts": ["The two farthest sites differ by 0.057 eV, or 76% of the largest energy near the fault, so the reference is that uncertain."]}, "run_times": ["r²SCAN relaxation of the perfect crystal, in the DFT code (1 atoms): 14 s on 8 vCPUs (AMD EPYC).", "r²SCAN relaxation of a fault, with single points of it and of the perfect crystal, in the DFT code (16 atoms): 452 s on 16 vCPUs (AMD EPYC).", "a search of a guest's sites and forms on the learned potential PET-MAD (192 atoms): 62 s on 16 vCPUs (Intel Xeon).", "r²SCAN runs of the wide cell without a guest, in the DFT code, 2 runs (192 atoms): 147 to 582 s each on 16 vCPUs (AMD EPYC, Intel Xeon).", "r²SCAN relaxation and single point of a guest at one site, in the DFT code, 5 runs (192 atoms): 1,101 to 3,504 s each on 32 vCPUs (AMD EPYC, Intel Xeon).", "PBEsol search for the perfect crystal's volume, in the DFT code (1 atoms): 8 s on 8 vCPUs (AMD EPYC).", "PBEsol single points on r²SCAN's structures, in the DFT code, 4 runs (192 atoms): 921 to 2,405 s each on 16 vCPUs (AMD EPYC 9755, Intel Xeon, Intel Xeon 6975P-C).", "RPBE search for the perfect crystal's volume, in the DFT code (1 atoms): 7 s on 8 vCPUs (AMD EPYC).", "RPBE single points on r²SCAN's structures, in the DFT code, 4 runs (192 atoms): 1,081 to 4,432 s each on 16 vCPUs (AMD EPYC 9755, Intel Xeon, Intel Xeon 6975P-C)."]}